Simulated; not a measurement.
{"formula": "C14H20O3", "space_group": "P-1", "property": "relaxed structure and formation energy", "method": {"name": "r²SCAN+rVV10", "program": "dft", "known_error": "On molecular and organic crystals with hydrogen in our tests, none with a Hubbard U, it put 14 formation energies 0.1 eV per atom below their measured enthalpies, and made volumes 5% too small, on average. Its competing phases and elements may have used any of our builds. Put on one zero, their energies agreed within 0.13 meV per atom in nine of ten, but about one magnetic run in fifty ended in another state."}, "notes": ["The hull is built from a list of measured and predicted phases of these elements, in the same method. Most of those were relaxed by a learned potential and then loosely by DFT, which in a few left the potential's cell as it was.", "The formation energy leaves out zero-point energy, which matters with so much hydrogen.", "The cohesive energy is relative to free atoms, and not to free molecules.", "An organic compound can lie far above the hull and still keep, since its bonds change only over high barriers.", "The groups are judged by their atoms' distances, and leave out bonds to metals.", "A label such as C1 counts that element's sites, in the structure's order.", "The formation energy is relative to graphite, H₂ molecules and O₂ molecules.", "Our list of phases has no other structure of this formula, so none was compared.", "In a crystal of molecules, the gap in r²SCAN+rVV10 was typically 35 to 45% narrower than by G₀W₀ in our tests."], "structure": {"cell": {"a": 5.422, "b": 10.399, "c": 10.442, "alpha": 88.69, "beta": 89.84, "gamma": 77.63}, "sites": [["C", "2i", 0.0098, 0.0972, 0.1663], ["C", "2i", 0.0319, 0.4158, 0.1662], ["C", "2i", 0.1418, 0.6185, 0.3642], ["C", "2i", 0.1474, 0.9228, 0.3414], ["C", "2i", 0.1728, 0.9935, 0.2148], ["C", "2i", 0.1884, 0.5937, 0.2211], ["C", "2i", 0.2334, 0.7145, 0.1474], ["C", "2i", 0.3118, 0.385, 0.1379], ["C", "2i", 0.3507, 0.6784, 0.4163], ["C", "2i", 0.3474, 0.7235, 0.5539], ["C", "2i", 0.3756, 0.8038, 0.3443], ["C", "2i", 0.4047, 0.9197, 0.1465], ["C", "2i", 0.4362, 0.7804, 0.2033], ["C", "2i", 0.4602, 0.1866, 0.4528], ["H", "2i", 0.011, 0.6232, 0.7398], ["H", "2i", 0.0349, 0.1062, 0.6525], ["H", "2i", 0.043, 0.3151, 0.6251], ["H", "2i", 0.0829, 0.6158, 0.907], ["H", "2i", 0.0392, 0.1373, 0.0721], ["H", "2i", 0.052, 0.7855, 0.1431], ["H", "2i", 0.1574, 0.8553, 0.7817], ["H", "2i", 0.1359, 0.5248, 0.4129], ["H", "2i", 0.1579, 0.9857, 0.4228], ["H", "2i", 0.1591, 0.7802, 0.5777], ["H", "2i", 0.2833, 0.6856, 0.0493], ["H", "2i", 0.2763, 0.235, 0.4129], ["H", "2i", 0.3444, 0.3944, 0.0348], ["H", "2i", 0.3821, 0.9255, 0.0425], ["H", "2i", 0.4119, 0.2885, 0.1742], ["H", "2i", 0.4008, 0.6433, 0.6243], ["H", "2i", 0.3764, 0.2819, 0.8094], ["H", "2i", 0.43, 0.0402, 0.8293], ["H", "2i", 0.4742, 0.9064, 0.5964], ["H", "2i", 0.531, 0.6087, 0.4002], ["O", "2i", 0.0219, 0.4441, 0.8362], ["O", "2i", 0.3995, 0.4848, 0.2056], ["O", "2i", 0.4211, 0.1594, 0.5873]], "relaxed_in": "r²SCAN+rVV10", "before_relaxation": {"source": "a measured one from the Crystallography Open Database", "space_group": "P-1", "cell": {"a": 5.575, "b": 10.617, "c": 10.854, "alpha": 88.56, "beta": 89.24, "gamma": 77.55}, "sites": [["C", "2i", 0.0197, 0.0899, 0.168], ["C", "2i", 0.0379, 0.4199, 0.165], ["C", "2i", 0.135, 0.6213, 0.3616], ["C", "2i", 0.143, 0.9187, 0.3338], ["C", "2i", 0.1717, 0.987, 0.2121], ["C", "2i", 0.1856, 0.593, 0.2244], ["C", "2i", 0.2346, 0.7091, 0.1505], ["C", "2i", 0.3084, 0.3893, 0.1486], ["C", "2i", 0.338, 0.6803, 0.4091], ["C", "2i", 0.3382, 0.7255, 0.5416], ["C", "2i", 0.3639, 0.8014, 0.3381], ["C", "2i", 0.3951, 0.913, 0.146], ["C", "2i", 0.4271, 0.7769, 0.2022], ["C", "2i", 0.4757, 0.1872, 0.4684], ["H", "2i", 0.0103, 0.619, 0.7594], ["H", "2i", 0.0113, 0.1095, 0.6629], ["H", "2i", 0.0224, 0.3195, 0.6282], ["H", "2i", 0.0428, 0.6094, 0.9041], ["H", "2i", 0.0464, 0.1225, 0.0898], ["H", "2i", 0.0808, 0.7721, 0.143], ["H", "2i", 0.1146, 0.8698, 0.7852], ["H", "2i", 0.1308, 0.5421, 0.4073], ["H", "2i", 0.1482, 0.9751, 0.4022], ["H", "2i", 0.1772, 0.7733, 0.5666], ["H", "2i", 0.286, 0.6811, 0.0681], ["H", "2i", 0.3215, 0.23, 0.4312], ["H", "2i", 0.3529, 0.3925, 0.0621], ["H", "2i", 0.3679, 0.9133, 0.0579], ["H", "2i", 0.3795, 0.3041, 0.1824], ["H", "2i", 0.3924, 0.6537, 0.5988], ["H", "2i", 0.4054, 0.2737, 0.8092], ["H", "2i", 0.4623, 0.0511, 0.8389], ["H", "2i", 0.4623, 0.8926, 0.5741], ["H", "2i", 0.4919, 0.6168, 0.3972], ["O", "2i", 0.0172, 0.4447, 0.8298], ["O", "2i", 0.3889, 0.4854, 0.2138], ["O", "2i", 0.4391, 0.1608, 0.5977]]}}, "values": {"formation_energy_eV_per_atom": -0.208, "energy_above_hull_meV_per_atom": 173, "cohesive_energy_eV_per_atom": 4.62, "band_gap_eV": 4.62, "gap_is_direct": false, "least_direct_gap_eV": 4.68, "density_g_per_cm3": 1.37, "volume_Å3_per_atom": 7.77, "magnetic_order": "none", "covalent_groups_of_non_metals_per_formula_unit": {"C14H20O3": 1}, "dimensions_of_bonding": 0, "is_polar": false, "nearest_neighbours_Å": {"C–H": 1.08, "C–C": 1.33, "C–O": 1.42}, "neighbours": {"C1": "2 H at 1.08 and 1.09 Å (117° apart) and 1 C at 1.33 Å", "C2, C8 and C14": "2 H at 1.09 to 1.10 Å (108 to 110° apart), 1 O at 1.42 to 1.45 Å and 1 C at 1.51 to 1.54 Å (O–C–C 101 to 107°)", "C3, C4, C7, C10 and C12": "2 H at 1.09 to 1.10 Å (107 to 109° apart) and 2 C at 1.51 to 1.55 Å (C–C–C 101 to 116°)", "C5": "3 C (1 at 1.33, 1 at 1.51 and 1 at 1.52 Å)", "C6": "2 O at 1.42 and 1.44 Å and 2 C at 1.52 and 1.53 Å", "C9 and C13": "1 H at 1.09 to 1.10 Å and 3 C at 1.51 to 1.54 Å", "C11": "1 O at 1.44 Å and 3 C (2 at 1.52 and 1 at 1.55 Å)", "H1, H2, H3, H4, H5, H6, H7, H8, H9, H10, H11, H12, H13, H14, H15, H16, H17, H18, H19 and H20": "1 C at 1.08 to 1.10 Å", "O1, O2 and O3": "2 C at 1.42 to 1.45 Å (106 to 108° apart)"}, "lowest_mixture_of_other_formulas": [{"formula": "CH4", "space_group": "I-43m", "share_of_atoms": 0.473, "formation_energy_eV_per_atom": -0.258, "structure_is_from": "the Materials Project"}, {"formula": "C", "share_of_atoms": 0.284}, {"formula": "H2O", "space_group": "R-3", "share_of_atoms": 0.243, "formation_energy_eV_per_atom": -1.067, "structure_is_from": "the Materials Project"}], "energy_above_that_mixture_meV_per_atom": 173}, "measured": ["Measured at 298 K: a = 5.575 Å, b = 10.617 Å, c = 10.854 Å, α = 88.56°, β = 89.24° and γ = 77.55° (Lankri et al., The Journal of organic chemistry, 2017; COD 4033066). The relaxed volume is 8.3% smaller. In the measured cell, the relaxed fractional coordinates put every atom but H within 0.20 Å of its measured place, and every H within 0.32 Å. A measured place of H is often rough, above all where it was found with X-rays, which hardly see H and put it too near the atom that it is bonded to."], "notes_on_the_results": {"notes": ["DFT reaches this structure both by itself and after a learned potential has taken the relaxation's first steps. No distortion of lower symmetry was looked for, except any that an order of spins or orbitals brings, so the crystal may be unstable against one.", "Its volume ends 8% smaller than in the measured structure from which it began. The calculation leaves out thermal and zero-point expansion.", "The strongest bonds, judged by their lengths, form separate C₁₄H₂₀O₃ groups, and the shortest contact between those is H–H at 2.08 Å. Between atoms other than H it is C–C at 3.34 Å.", "No moments survive from a start with parallel spins.", "The band gap is indirect, from Γ to the zone-boundary point k = (0.5, 0.5, 0.5). The least direct gap lies at the zone-boundary point k = (0.5, 0, −0.5). Here k is in the reciprocal axes of the conventional cell."]}, "run_times": {"relaxation_and_ground_state": ["The learned potential PET-MAD, first guess at the structure, which DFT may not use (74 atoms): 74 s on 4 vCPUs (AMD EPYC).", "r²SCAN+rVV10 single point, 2 runs (74 atoms, 16 k-points, spin-polarised): 14 to 19 s each on 16 vCPUs (Intel Xeon).", "r²SCAN+rVV10 relaxation, 3 runs (74 atoms): from 24 s (12 k-points, 11 steps) to 33 s (16 k-points, 13 steps) on 16 vCPUs (Intel Xeon), summing to 89 s.", "r²SCAN+rVV10 single point with band energies, 2 runs (74 atoms, 20 k-points): 25 s (bands at 51 k-points) and 27 s (bands at 75 k-points) on 16 vCPUs (Intel Xeon).", "Together these used 51 vCPU-minutes."]}}